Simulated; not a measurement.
{"formula": "Ti7TaC8", "space_group": "Fm-3m", "property": "electron–phonon coupling and superconductivity", "method": {"name": "Harmonic phonons and their coupling to the electrons by linear response in PBEsol, with spin–orbit coupling, and then the isotropic Eliashberg equations, with an assumed μ* of 0.13, the conventional value (arXiv:cond-mat/9604124), which we take at the phonons' root mean square energy", "program": "dft", "known_error": "In our tests on 11 heavy superconductors it gave 0.4 to 3.4 times the measured transition temperatures, and typically 0.8 times."}, "notes": ["The mesh of phonons stands for a supercell 12 Å wide. The electrons' smearing of 0.4 eV, with which the phonons were calculated, can hide a weak charge-density wave.", "A transition temperature of zero means that none was found down to 0.1 K.", "It's in PBEsol since the DFT code's linear response in r²SCAN doesn't take spin–orbit coupling."], "caution": "Some of these results are doubtful; see the notes after them.", "values": {"electron_phonon_coupling_lambda": 0.29, "lambda_by_the_element_that_moves": {"Ti": 0.11, "Ta": 0.03, "C": 0.15}, "three_lowest_branches_share_of_lambda_percent": 11, "most_strongly_coupled_share_of_the_zone_that_gives_half_of_lambda_percent": 40, "superconducting_temperature_K": 0.0, "superconducting_temperature_at_other_mu_star_K": {"0.10": 0.17, "0.16": 0}, "superconducting_temperature_anisotropic_K": 0.0, "sommerfeld_coefficient_with_phonon_enhancement_mJ_per_K2_per_mol_of_formula_units": 9.2, "states_of_both_spins_at_fermi_level_per_eV_per_atom": 0.19, "plasma_energy_eV": 4.3, "root_mean_square_fermi_speed_1e6_m_per_s": 0.61, "coupling_weighted_logarithmic_mean_phonon_energy_meV": 47, "coupling_weighted_root_mean_square_phonon_energy_meV": 58, "lambda_times_mean_square_phonon_energy_meV2": 970, "phonon_energy_below_which_half_of_lambda_lies_meV": 66, "highest_phonon_energy_meV": 97}, "structure": {"cell": {"a": 8.693}, "sites": [["Ti", "4a", 0, 0, 0], ["Ti", "24d", 0, 0.25, 0.25], ["Ta", "4b", 0.5, 0.5, 0.5], ["C", "8c", 0.25, 0.25, 0.25], ["C", "24e", 0.2489, 0, 0]], "relaxed_in": "r²SCAN", "starting_structure": "an ordered model of a disordered alloy, made by putting other elements into a structure from the Materials Project or the Crystallography Open Database and relaxing it with the learned potential PET-OMat"}, "ground_state": {"method": "r²SCAN", "program": "dft", "energy_above_hull_meV_per_atom": 0, "magnetic_order": "none"}, "notes_on_the_results": {"notes": ["The values aren't for the structure given, but for the one to which it relaxes again in PBEsol without spin–orbit coupling, where its volume is 2.2% smaller.", "With an eighth of the points on the mesh for the Fermi surface, λ comes out 11% lower. That is usually mostly the coarser mesh's own error, and no error bar. The full mesh's density of states is within 3% of the converged one. The phonons' own mesh wasn't refined."]}, "run_times": {"this_property": ["PBEsol single point, 2 runs (16 atoms): 5 s (4×4×4 k-mesh) and 7 s (8×8×8 k-mesh) on 4 vCPUs (AMD EPYC).", "PBEsol relaxation (16 atoms, 6×6×6 k-mesh, 6 steps): 10 s on 4 vCPUs (AMD EPYC).", "PBEsol+SOC DFPT electron–phonon coupling with its ground state, Boltzmann resistivity and Eliashberg equations (16 atoms, 6×6×6 k-mesh, 2×2×2 q-mesh, 14×14×14 fine k- and q-mesh): 4.6 h on 60 vCPUs (Intel Xeon).", "Together these used 277 vCPU-hours."]}}